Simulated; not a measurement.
{"formula": "Y3Co2Ga3", "space_group": "Cmcm", "property": "altermagnetism and spin splitting", "method": {"name": "r²SCAN", "program": "dft", "known_error": "Its classing of a given order agreed with a second analysis for all 137 antiferromagnets in our tests, so it is as sure as the calculated order and structure."}, "notes": ["In the calculated order, spins are opposed in half of the Co–Co pairs at 3.39 Å and in all at 4.31 Å. The real crystal's pattern can be another.", "The remaining notes are on the crystal's structure and ground state.", "r²SCAN puts the magnetic metals Cr, Fe and Co too low in energy beside many of their compounds, so one that has been made can seem unstable, most of all where that element is among its competing phases.", "r²SCAN can give a metal moments that are too large, or that the real one lacks, and can choose the wrong order."], "caution": "The crystal's structure or ground state is in some doubt; see the notes after the results.", "values": {"is_altermagnet": false, "largest_spin_moment_within_a_sphere_μB": 1.48, "best_other_order_less_best_altermagnet_meV_per_magnetic_atom": -7.8}, "structure": {"cell": {"a": 4.309, "b": 10.259, "c": 14.217}, "sites": [["Y", "4c", 0, 0.116, 0.25], ["Y", "8f", 0, 0.4069, 0.1068], ["Co", "8f", 0, 0.2882, 0.5876], ["Ga", "4c", 0, 0.8145, 0.25], ["Ga", "8f", 0, 0.1196, 0.0411]], "relaxed_in": "r²SCAN", "starting_structure": "a calculated one from the Alexandria database"}, "ground_state": {"method": "r²SCAN", "program": "dft", "energy_above_hull_meV_per_atom": 63, "magnetic_order": "antiferromagnetic"}, "notes_on_the_results": {"notes": ["It isn't an altermagnet, since a translation takes one spin's atoms to the other's, which makes the two spins' bands the same at every k-point. Of the orders that were searched, the best altermagnet lies 7.8 meV per Co higher. That compares the best order of each sort on the structure and k-points of the search's rougher runs, and so leaves out what each gains by relaxing.", "The remaining notes are on the crystal's structure and ground state.", "A non-collinear magnetic order, of which none was calculated, is likely to be lower.", "In its magnetic order, a distortion shifts atoms by up to 0.03 Å, which is averaged out in the structure that is given."]}}